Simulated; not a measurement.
{"formula": "Ba2Pd4Ge3Bi", "space_group": "P-4m2", "property": "orbital make-up of the electronic states", "method": {"name": "r²SCAN, with Löwdin's projections of the states", "program": "our DFT code", "known_error": "In our tests on 61 crystals, our DFT code and VASP agreed within 0.05 eV on a centre and 1 point on a share nine times in ten, but another choice of orbitals often changes a share by 10 to 60% of itself, and typically moves a centre by 0.1 eV, or by 0.3 for an early metal's d and 0.7 for a metal's p."}, "notes": ["Our DFT code projects the states on free atoms' orbitals, made orthogonal by Löwdin's method, and our own script averages over energy, so counts and shares are approximate.", "A shell's centre is the mean energy of the middle 80% of its filled states, over all its element's atoms, and its marks are the means around their 10% and 90% points. Its count includes its share of the bonds, so a formally empty shell has one too.", "Energies are from the Fermi level, and states are counted down to −12 eV, or −17 for Ba 5p, Ge 4s, Ge 4p, Bi 6s and Bi 6p. A shell may have gaps between its marks, so its centre is a mean and needn't be a level. Weight in a distant band can pull a mark far out, and the centre too.", "Densities of states are of both spins, and are converged to about 5%, except beside narrow peaks and in dips. Those at the Fermi level are averaged over about 0.1 eV, so beside a steep edge they take in its tail.", "The rest of the states lies in shells that aren't named, such as most elements' outer s, or in no orbital, as between the atoms. Most metals' empty p shells aren't projected on, so their neighbours' counts and shares take in part of that weight.", "The empty d shell of Ba is projected on for the shares, and not for the counts.", "The d shell of Ba is wide enough to take in part of the neighbours' states, so its weight at the Fermi level can be too high.", "These states are calculated without spin–orbit coupling, which would split Ba 5p and Bi 6p."], "structure": {"cell": {"a": 4.651, "c": 10.345}, "sites": [["Ba", "2g", 0, 0.5, 0.2433], ["Pd", "1a", 0, 0, 0], ["Pd", "1b", 0.5, 0.5, 0], ["Pd", "2g", 0, 0.5, 0.6455], ["Ge", "1c", 0.5, 0.5, 0.5], ["Ge", "2g", 0, 0.5, 0.8937], ["Bi", "1d", 0, 0, 0.5]], "relaxed_in": "r²SCAN", "starting_structure": "a calculated one from the Alexandria database"}, "values": {"filled_shells": {"Ba 5p": {"electrons_per_atom": 6.0, "centre_eV": -13.44, "lower_mark_eV": -13.7, "upper_mark_eV": -12.2}, "Pd 4d": {"electrons_per_atom": 9.4, "centre_eV": -3.22, "lower_mark_eV": -4.4, "upper_mark_eV": -1.8}, "Ge 4s": {"electrons_per_atom": 1.6, "centre_eV": -8.48, "lower_mark_eV": -9.6, "upper_mark_eV": -2.9}, "Ge 4p": {"electrons_per_atom": 3.0, "centre_eV": -2.83, "lower_mark_eV": -5.3, "upper_mark_eV": -0.5}, "Bi 6s": {"electrons_per_atom": 1.8, "centre_eV": -11.11, "lower_mark_eV": -12.7, "upper_mark_eV": -5.1}, "Bi 6p": {"electrons_per_atom": 3.5, "centre_eV": -2.99, "lower_mark_eV": -6.3, "upper_mark_eV": -0.5}}, "states_at_the_fermi_level_per_eV_per_atom": 0.51, "mean_states_per_eV_per_atom_in_ranges_from_the_fermi_level": {"−1.5 to 0 eV": 0.54, "−0.3 to 0 eV": 0.44, "0 to 0.3 eV": 0.5, "0 to 1.5 eV": 0.43}, "shares_at_the_fermi_level_percent": {"Ge 4p": 40, "Pd 4d": 23, "Ba 5d": 18, "Bi 6p": 9, "Ge 4s": 3, "Bi 6s": 1, "the rest": 7}, "states_at_the_fermi_level_per_eV_per_atom_of_its_element": {"Ba 5d": 0.46, "Pd 4d": 0.29, "Ge 4s": 0.056, "Ge 4p": 0.68, "Bi 6s": 0.037, "Bi 6p": 0.44}}, "ground_state": {"method": "r²SCAN", "program": "our DFT code", "energy_above_hull_meV_per_atom": 79, "magnetic_order": "none"}, "notes_on_the_results": {"notes": ["Within 1.5 eV of the Fermi level the density of states, per eV and atom and averaged over about 0.1 eV, is highest (0.71) at −1.10 eV. Within 1.5 eV of the Fermi level it is lowest (0.34) at +1.20 eV."]}, "run_times": {"this_property": ["Our DFT code, r²SCAN single point with density of states, 2 runs (10 atoms, 256 k-points, 1,372-point k-mesh for the density of states): 45 to 65 s each on 16 vCPUs (AMD EPYC).", "Of these, the runs added for the analysis of the shells (methods run: r²SCAN) used 17 vCPU-minutes.", "Of these, the runs added for the analysis of the Fermi level (methods run: r²SCAN) used 12 vCPU-minutes.", "A calculation may also rest on runs that weren't added for it."]}}